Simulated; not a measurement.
{"formula": "Mg2Sn3O8", "space_group": "P6_3mc", "property": "second-order optical susceptibility", "method": {"name": "r²SCAN perturbation theory to third order, for the electrons at low frequency with the ions held", "program": "The DFT code, with our own scripts for the figures over directions", "known_error": "In our tests on 17 crystals with gaps over 1.5 eV in r²SCAN, a main entry was typically 15% from the one measured with infrared light and at worst 3 times it, in NaNO₂, and small entries were far rougher."}, "notes": ["The response has local fields but no excitons, and keeps r²SCAN's own gap, which is about 2.9 eV on its k-mesh, though a mesh can miss the band edges.", "d is half of χ⁽²⁾, in Voigt's notation with x along a and z along c. Symmetry, and Kleinman's at low frequency, gives the entries that aren't listed, and all change sign in the inverted crystal.", "A powder's d is Kurtz and Perry's root mean square over orientations, which ignores phase matching. The largest d is a size, without its sign.", "Miller's ratio is the powder's d over the cube of the mean linear susceptibility.", "Where a cation has a lone pair, as Pb, Bi and Sn can, r²SCAN can greatly overstate the polar distortion, as it did in PbTiO₃ and Sn₂P₂S₆.", "The values leave out spin–orbit coupling.", "The remaining notes are on the crystal's structure and ground state.", "The gap in r²SCAN is typically 20 to 30% too narrow, by our tests."], "caution": "The crystal's structure or ground state is in some doubt; see the notes after the results.", "structure": {"cell": {"a": 6.245, "c": 9.33}, "sites": [["Mg", "2b", "1/3", "2/3", 0], ["Mg", "2b", "1/3", "2/3", 0.3733], ["Sn", "6c", 0.1644, 0.8356, 0.6597], ["O", "2a", 0, 0, 0.0455], ["O", "2b", "1/3", "2/3", 0.7798], ["O", "6c", 0.1692, 0.8308, 0.2618], ["O", "6c", 0.4817, 0.5183, 0.5326]], "relaxed_in": "r²SCAN", "starting_structure": "a calculated one from the Materials Project"}, "values": {"powder_d_pm_per_V": 0.66, "largest_d_with_pump_and_harmonic_polarised_alike_pm_per_V": 1.56, "light_polarised_for_that_d": "along c", "d_pm_per_V": {"d33": -1.56, "d31": 0.0}, "refractive_indices_for_light_polarised": {"across c": 1.932, "along c": 1.755}, "miller_ratio_pm_per_V": 0.042}, "ground_state": {"method": "r²SCAN", "program": "dft", "energy_above_hull_meV_per_atom": 67, "magnetic_order": "none"}, "notes_on_the_results": {"notes": ["The remaining notes are on the crystal's structure and ground state.", "Learned potentials relaxed some other structures of this formula and put them higher, and DFT didn't calculate them, so one may still be lower."]}, "run_times": {"this_property": ["r²SCAN DFPT Raman tensors and χ⁽²⁾ with their ground state (26 atoms, 48 k-points, further k-points of its own for the field's response): 2.3 min on 16 vCPUs (AMD EPYC)."]}}